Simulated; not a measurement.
{"formula": "AgPSe", "space_group": "Pnma", "property": "core-level shift in X-ray photoemission", "of": {"line": "Se 3d", "reference": "2H-NbSe₂, in space group 194"}, "method": {"name": "r²SCAN without spin–orbit coupling, with a core electron lifted to the Fermi level on one atom in a supercell of 48 atoms, and the valence electrons relaxed (ΔSCF). Our own script subtracts the reference crystal's result", "program": "VASP 6.6.1", "known_error": "In our tests on 43 lines of metals it missed the measured shifts by 0.3 eV on average, and Pd's and Pt's in intermetallics were about 0.6 too high."}, "notes": ["A positive shift is a higher binding energy than the reference's. The initial-state part is from the level's depth in the ground state, and the screening part is positive where the hole is screened less well than in the reference. Satellites, vibrations and surfaces are left out.", "The level's depth is from the crystal's own cell, and the screening part from two runs of the supercell with the same settings, with the hole and without. There the hole's atom is a species of its own, and the others may have softer PAW files.", "The reference was calculated at its measured structure.", "The remaining notes are on the crystal's structure and ground state.", "r²SCAN puts Cu's and Ag's filled d levels too high, so such a compound's gap is typically 0.6 to 1.1 eV too narrow, and can close."], "structure": {"cell": {"a": 12.416, "b": 3.653, "c": 6.034}, "sites": [["Ag", "4c", 0.1395, 0.25, 0.0974], ["P", "4c", 0.003, 0.25, 0.38], ["Se", "4c", 0.3391, 0.25, 0.274]], "relaxed_in": "r²SCAN", "starting_structure": "a calculated one from the Alexandria database"}, "values": {"binding_energy_from_the_fermi_level_eV": 54.2, "binding_energy_shift_eV": 1.1, "initial_state_part_eV": 0.79, "screening_part_eV": 0.31, "counted_from": "the Fermi level", "reference_counted_from": "the Fermi level"}, "ground_state": {"method": "r²SCAN", "program": "our DFT code", "energy_above_hull_meV_per_atom": 62, "magnetic_order": "none"}, "repeats": [{"of": "a core-hole calculation", "report": ["Binding energies of Se 3d5/2 by our DFT code in r²SCAN, with a hole in the same supercell and on the same scale: Se 54.16 eV. Their zero is corrected by VASP's finer mesh of k-points, so this doesn't check where that lies. Less VASP's initial-state estimate, they leave a mean screening shift of +0.27 eV. Whether the crystal is treated as a metal is taken from VASP.", "The second screening shift is our DFT code's whole shift less VASP's initial-state estimate, so it includes any difference between the codes' ground-state levels."], "run_times": {"this_calculation": ["Our DFT code, r²SCAN ΔSCF core-level binding energy from a ground state and a core-hole run, 2 runs: 2.4 min (54 atoms, 3×3×3 k-mesh) and 3.2 min (48 atoms, 32 k-points) on 16 vCPUs (AMD EPYC)."]}}], "run_times": {"this_property": ["Its runs, timed or not, include those on its reference."]}}